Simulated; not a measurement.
{"formula": "Bi3SbO7", "space_group": "C222_1", "property": "band gap under pressure", "method": {"name": "r²SCAN, from cells of slightly less and more volume with the shape and atoms relaxed, at 0 K", "program": "dft", "known_error": "In our tests of r²SCAN on nine mostly stiff crystals without moments, the gap's dE/d ln V was on average 1.0 eV from the measured one and its dE/dP 7 meV per GPa, though a soft crystal's error per GPa can be many times that."}, "notes": ["The slopes leave out spin–orbit coupling, which can change them.", "The remaining notes are on the crystal's structure and ground state.", "With spin–orbit coupling a gap in r²SCAN is usually too narrow, so it needn't be nearer the real one than the gap without."], "caution": "Some of these results are doubtful; see the notes after them.", "values": {"gap_slope_with_pressure_meV_per_GPa": 24.0, "gap_slope_with_log_volume_eV": -3.04, "least_direct_gap_slope_with_log_volume_eV": null, "hydrostatic_bulk_modulus_GPa": 127}, "structure": {"cell": {"a": 7.796, "b": 10.951, "c": 7.624}, "sites": [["Bi", "4a", 0.0374, 0, 0], ["Bi", "8c", 0.2387, 0.2566, 0.755], ["Sb", "4a", 0.5005, 0, 0], ["O", "4b", 0, 0.1321, 0.25], ["O", "4b", 0, 0.5565, 0.25], ["O", "4b", 0, 0.8639, 0.25], ["O", "8c", 0.1698, 0.371, 0.0418], ["O", "8c", 0.199, 0.3847, 0.4636]], "relaxed_in": "r²SCAN", "starting_structure": "a calculated one from the Alexandria database"}, "ground_state": {"method": "r²SCAN", "program": "dft", "energy_above_hull_meV_per_atom": 34, "band_gap_eV": 2.4, "band_gap_with_spin_orbit_eV": 2.07, "magnetic_order": "none"}, "notes_on_the_results": {"notes": ["With 2% less and more volume (steps of 0.02 in ln V), and the shape and atoms relaxed, the pressure changes by +2.66 and −2.41 GPa, which is a bulk modulus of 127 GPa. Each 1% of volume changes a by 0.48%, b by 0.33% and c by 0.19%.", "The r²SCAN gap changes by +62 meV when squeezed and by −60 meV when stretched, so dE/d ln V is −3.04 eV and dE/dP is 24.0 meV per GPa.", "The least direct gap changes by +53 meV when squeezed and by −64 meV when stretched. Those make no single slope. The squeezed side alone gives a dE/d ln V of −2.64 eV and the stretched side −3.22, and neither counts as a result.", "A small strain leads to a lower energy, so the structure may be unstable, and these results are for it with its symmetry kept.", "The remaining notes are on the crystal's structure and ground state.", "The crystal lies 34 meV per atom above another structure of this formula, a measured one (COD 9009778) in space group P-1.", "Without spin–orbit coupling, a wide gap in r²SCAN of an oxide of Bi is typically within about 10% of the measured edge of absorption."]}, "run_times": {"this_property": ["r²SCAN relaxation in a fixed cell, 6 runs (22 atoms, 128 k-points): from 20 s (4 steps) to 70 s (5 steps) on 16 vCPUs, summing to 4.1 min.", "r²SCAN single point with band energies, 3 runs (22 atoms, 36 k-points, bands at 39 k-points): 7 to 14 s each on 16 vCPUs (AMD EPYC), summing to 29 s.", "Together these used 73 vCPU-minutes."]}}